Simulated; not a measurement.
{"formula": "BiGeTe3", "space_group": "P-31m", "property": "point defect", "of": {"defect": "I on Te's site"}, "method": {"name": "DD-RSH-CAM supercell at one k-point, with the atoms held where r²SCAN+rVV10 left them after a search in PBEsol, and corrected for its size", "program": "VASP 6.6.1, with our DFT code for the band gap and the permittivities, our DFT code for the step to the valence-band top, and pydefect 0.10.1 for the correction", "known_error": "Seventeen donors' levels were 0.19 eV from measured ones on average, but the six deeper than 0.1 eV were 0.4 off and the worst 1.7. Any check of this hybrid's levels against measurement, here or in the notes, used r²SCAN's step from the supercell's highest filled level to the valence-band top. None was repeated with the hybrid's own step, which is used here. That step is calculated in our DFT code, and is taken to be the same in VASP."}, "notes": ["Those differ slightly, which adds to the error of any difference between the runs, and can by itself fail a check.", "Charges from +1 to −1 were calculated, in a supercell of 50 atoms whose images lie 10.3 Å apart. There, at one mean-value k-point, away from Γ, VASP relaxed twelve defect structures with PBEsol, and then, with r²SCAN+rVV10, the best at each charge that the defect held. A relaxation stops, often at its first step in the second functional, once it is predicted to gain under 4 meV more in the first or 8 meV in the second, and that gain is counted. One that runs out of steps may have up to 50 meV left. The size correction (after Kumagai and Oba) uses a static permittivity of 11 to 36 by axis, from our DFT code's perturbation theory with r²SCAN. That functional gives this crystal a direct gap of only 0.54 eV, so the permittivity is a rough one, from a coarse k-mesh that avoids the points of high symmetry.", "Only the nearest neighbours are listed, so longer bonds may be left out.", "The remaining notes are on the crystal's structure and ground state.", "Without spin–orbit coupling, the gap in r²SCAN+rVV10 of a compound of Pb, Bi or Po can be far wider than the real one, as it is in PbTe and Bi₂Te₃.", "With spin–orbit coupling a gap in r²SCAN+rVV10 is usually too narrow, so it needn't be nearer the real one than the gap without."], "values": {"host_band_gap_eV": 0.72, "stable_charges": [1, -1], "transition_levels": [{"charges": "+1/-1", "above_valence_band_eV": 0.55, "below_conduction_band_eV": 0.17}]}, "structure": {"cell": {"a": 7.359, "c": 7.258}, "sites": [["Bi", "2c", "1/3", "2/3", 0], ["Ge", "2e", 0, 0, 0.1661], ["Te", "6k", 0.3349, 0, 0.277]], "relaxed_in": "r²SCAN+rVV10", "starting_structure": "a calculated one, made by putting other elements into a structure from the Materials Project or the Crystallography Open Database and relaxing it with the learned potential PET-OMat"}, "ground_state": {"method": "r²SCAN+rVV10", "program": "our DFT code", "energy_above_hull_meV_per_atom": 0, "magnetic_order": "none"}, "notes_on_the_results": {"notes": ["VASP then ran DD-RSH-CAM on three of the defect's structures and on the perfect cell, with the atoms held. Those are the states that were stable in r²SCAN or might become so, and the hybrid hasn't tested any other charge. The valence-band top is the perfect cell's highest level, moved by DD-RSH-CAM's own step from its k-point to the true top, and the gap of 0.7 eV is DD-RSH-CAM's by our DFT code. Spin–orbit coupling is left out, and may narrow that gap by up to about 1 eV. The step from the perfect cell's highest filled level to the valence-band top is 0.36 eV, by two DD-RSH-CAM runs in our DFT code on r²SCAN+rVV10's structures: the perfect supercell at its one k-point, and the crystal's own cell on a k-mesh. Having only one k-point shifts that level, usually downwards through the exact exchange, and counting the step from it cancels that error. DD-RSH-CAM's share of exact exchange falls from 100% at short range to 7% at long range, which is the inverse of the crystal's electronic permittivity, and is half way between at 0.4 Å.", "As the Fermi level rises through the gap, the defect's charge goes from +1 to −1. (+1/−1) lies 0.55 eV above the valence-band top and 0.17 eV below the conduction-band bottom. It takes more than one electron at once (negative U), and there the charge 0 lies 0.16 eV higher by a hydrogen-like estimate.", "Counting from the valence-band top, the study from r²SCAN+rVV10's energies, in HSE06's gap of 0.7 eV, has (+1/−1) at 0.54 eV. That puts (+1/−1) 0.21 eV below HSE06's conduction-band bottom.", "At a charge of +1, it has 1 Ge at 2.68 Å, where Te had 1 Ge at 2.59 Å. At a charge of −1, it has 1 Ge at 3.07 Å and 2 Bi at 3.15 to 3.20 Å, where Te had 1 Ge at 2.59 Å and 2 Bi at 3.17 Å, and lies 0.5 Å off the site, and 2 Ge atoms have moved 0.9 to 1.0 Å off their sites."]}, "run_times": {"this_property": ["Our DFT code, r²SCAN DFPT permittivity and Born charges with their ground state (10 atoms, 5×5×5 k-mesh, further k-points of its own for the field's response): 67 s on 16 vCPUs (AMD EPYC).", "Our DFT code, RPA@r²SCAN dielectric matrix at one q-point with its ground state (10 atoms, 3 k-points, 1,420 empty bands, 150 eV screening cutoff): 51 s on 16 vCPUs (Intel Xeon).", "Our DFT code, DD-RSH-CAM single point (10 atoms, 4×4×4 k-mesh): 1.8 min on 16 vCPUs (Intel Xeon).", "Our DFT code, DD-RSH-CAM's screened stand-in single point with band energies (10 atoms, 4×4×4 k-mesh, bands at 1 k-point): 1.8 min on 16 vCPUs (Intel Xeon).", "Our DFT code, r²SCAN single point, 2 runs (10 atoms): 6 s (36 k-points) and 9 s (5×5×5 k-mesh) on 4 vCPUs (AMD EPYC).", "Our DFT code, r²SCAN single point with band energies (10 atoms, 81 k-points, bands at 66 k-points): 9 s on 16 vCPUs (AMD EPYC).", "Our DFT code, r²SCAN single point with band energies, 2 runs (10 atoms, 81 k-points): 10 s (bands at 22 k-points) and 10 s (bands at 21 k-points) on 4 vCPUs (AMD EPYC).", "Our DFT code, HSE06 single point with band energies (10 atoms, 4×4×4 k-mesh, bands at 1 k-point): 49 s on 16 vCPUs (AMD EPYC).", "Our DFT code, r²SCAN single point with band energies (10 atoms, 4×4×4 k-mesh, bands at 4 k-points): 7 s on 4 vCPUs (Intel Xeon Platinum 8488C).", "Our DFT code, r²SCAN DFPT permittivity and Born charges with their ground state (10 atoms, 3×3×3 k-mesh): 6.8 min on 4 vCPUs (Intel Xeon 6975P-C).", "Our DFT code, r²SCAN DFPT Γ-point phonons with their ground state (10 atoms, 3×3×3 k-mesh): 20 min on 4 vCPUs (AMD EPYC 9R45).", "pydefect, finite-size charge corrections, 20 runs: 2 to 3 s each on 4 vCPUs (AMD EPYC), summing to 49 s.", "Our DFT code, DD-RSH-CAM single point of the perfect supercell for the step to the valence-band top (50 atoms, 1 k-point): 21 s on 16 vCPUs (Intel Xeon).", "Our DFT code, DD-RSH-CAM single point with band edges for the step to the valence-band top (10 atoms, 64 k-points): 19 s on 16 vCPUs (Intel Xeon).", "Its runs, timed or not, include those on the perfect crystal, and the semilocal search for the defect's structures."]}}